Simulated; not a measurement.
{"formula": "LaMnCuP2", "space_group": "I-4m2", "property": "relaxed structure and formation energy", "method": {"name": "r²SCAN", "program": "dft", "known_error": "On magnetic metals in our tests, it missed measured formation enthalpies by 0.08 eV per atom and volumes by 2% on average. Its competing phases and elements may have used any of our builds. Put on one zero, their energies agreed within 0.13 meV per atom in nine of ten, but about one magnetic run in fifty ended in another state."}, "notes": ["A learned potential took the relaxation's first steps, and DFT finished it. No distortion of lower symmetry was looked for, except any that an order of spins or orbitals brings, so the crystal may be unstable against one.", "The hull is built from a list of measured and predicted phases of these elements, in the same method. Most of those were relaxed by a learned potential and then loosely by DFT, which in a few left the potential's cell as it was.", "In our tests the cohesive energies of 22 transition metals missed by 0.4 eV per atom on average, and a compound carries its elements' errors in proportion.", "The states at the Fermi level are averaged over about 0.1 eV.", "Our list of phases has no other structure of this formula, so none was compared.", "r²SCAN can give a metal moments that are too large, or that the real one lacks, and can choose the wrong order."], "values": {"formation_energy_eV_per_atom": -0.966, "energy_above_hull_meV_per_atom": 0, "cohesive_energy_eV_per_atom": 4.53, "band_gap_eV": 0.0, "states_at_fermi_level_per_eV_per_atom": 0.21, "unenhanced_sommerfeld_coefficient_mJ_per_K2_per_mol_of_atoms": 0.49, "density_g_per_cm3": 5.91, "volume_Å3_per_atom": 17.95, "magnetic_order": "antiferromagnetic", "kind_of_order_is_decided_in_this_method": true, "net_moment_μB_per_formula_unit": 0.0, "dimensions_of_bonding": 3, "is_polar": false, "nearest_neighbours_Å": {"Cu–P": 2.38, "Mn–P": 2.38, "La–P": 3.18}, "neighbours": {"La": "8 P at 3.18 Å, 4 Mn at 3.56 Å, 4 Cu at 3.56 Å and 4 La at 3.87 Å [LaP₈ cube]", "Mn": "4 P at 2.38 Å, 4 Cu at 2.74 Å and 4 La at 3.56 Å [MnP₄ tetrahedron]", "Cu": "4 P at 2.38 Å, 4 Mn at 2.74 Å and 4 La at 3.56 Å [CuP₄ tetrahedron]", "P": "2 Mn at 2.38 Å, 2 Cu at 2.38 Å and 4 La at 3.18 Å"}, "shortest_distances_of_other_pairs_Å": {"Mn–Mn": 3.87, "Cu–Cu": 3.87}, "lowest_mixture_of_other_formulas": [{"formula": "La2Mn3Cu9P7", "space_group": "P-6", "share_of_atoms": 0.467, "formation_energy_eV_per_atom": -0.586, "structure_is_from": "the Materials Project"}, {"formula": "LaP", "space_group": "Fm-3m", "share_of_atoms": 0.311, "formation_energy_eV_per_atom": -1.823, "structure_is_from": "the Materials Project"}, {"formula": "Mn2P", "space_group": "Pnma", "share_of_atoms": 0.133, "formation_energy_eV_per_atom": -0.553, "structure_is_by_analogy": true}, {"formula": "MnP", "space_group": "Pnma", "share_of_atoms": 0.089, "formation_energy_eV_per_atom": -0.558, "structure_is_from": "the Materials Project"}], "energy_above_that_mixture_meV_per_atom": -2}, "structure": {"cell": {"a": 3.873, "c": 11.967}, "sites": [["La", "2a", 0, 0, 0], ["Mn", "2c", 0, 0.5, 0.25], ["Cu", "2d", 0, 0.5, 0.75], ["P", "4e", 0, 0, 0.3657]], "relaxed_in": "r²SCAN", "before_relaxation": {"source": "a calculated one from the Alexandria database", "space_group": "I-4m2", "cell": {"a": 3.899, "c": 11.38}, "sites": [["La", "2a", 0, 0, 0], ["Mn", "2c", 0, 0.5, 0.25], ["Cu", "2d", 0, 0.5, 0.75], ["P", "4e", 0, 0, 0.3667]]}}, "notes_on_the_results": {"notes": ["Through its 8 P, La shares faces with 4 La, edges with 4 La, 4 Mn and 4 Cu, and corners with 8 Mn and 8 Cu. Through its 4 P, Mn shares edges with 4 La and 4 Cu, and corners with 8 La and 4 Mn (Mn–P–Mn 109°). Through its 4 P, Cu shares edges with 4 La and 4 Mn, and corners with 8 La and 4 Cu (Cu–P–Cu 109°).", "The formation energy is relative to double hcp La, antiferromagnetic δ-Mn (lower in r²SCAN than its usual form), fcc Cu and black P (measured enthalpies usually start from red P or else from white P, which lies higher).", "The Mn₂P in the mixture lies 18 meV per atom below a measured form, which is in space group P-62m (COD 1539073).", "Its electrons could fill whole bands, but these overlap the next by at least 1.02 eV."]}, "run_times": {"relaxation_and_ground_state": ["The learned potential PET-OMat, first guess at the structure, which DFT may not use (5 atoms): 8 s on 4 vCPUs (Intel Xeon).", "r²SCAN single point, 7 runs (spin-polarised): from 6 s (5 atoms, 100 k-points) to 23 s (5 atoms, 972 k-points) on 4 vCPUs (AMD EPYC), summing to 98 s.", "r²SCAN single point, 2 runs (10 atoms, spin-polarised): 9 s (288 k-points, light settings) and 34 s (640 k-points) on 16 vCPUs.", "r²SCAN relaxation (5 atoms, 512 k-points, spin-polarised, 6 steps): 29 s on 4 vCPUs (AMD EPYC).", "r²SCAN relaxation (10 atoms, 200 k-points, spin-polarised, 5 steps): 20 s on 16 vCPUs (Intel Xeon).", "r²SCAN single point with band energies (10 atoms, 640 k-points, bands at 207 k-points, spin-polarised): 79 s on 16 vCPUs (Intel Xeon).", "Together these used 47 vCPU-minutes."]}}